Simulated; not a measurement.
{"reaction": "[Ni(OH)₃(H₂O)₃] + H⁺ + e⁻ ⇌ [Ni(OH)₂(H₂O)₄]", "what": "Reduction of Ni(III) with only water's ligands, at a net charge of 0, to Ni(II), with a proton for each electron", "about": "An equilibrium in water at 25 °C and infinite dilution, of the sort that decides what wet etches, cleans and polishes dissolve and keep in solution. A complex here has one central atom, and is given in its lowest form found, with whatever number of bound waters that has. Ions and ligands are crossed to fill series, so many of these species would really precipitate, polymerise or react further, or form too slowly to be seen, and none of that is considered.", "series": ["Reduction of M(III) with only water's ligands, at a net charge of 0, to M(II), with a proton for each electron", "Reduction of Ni(III) with only water's ligands, at a net charge of q, to Ni(II), with a proton for each electron"], "method": {"solvent": "There are two models of the water, both inside a continuum. The fuller one gives each solute 12 explicit outer waters, beyond any that are bound to its centre. The other has no outer waters. The continuum has no hydrogen bonds, and hydrates small or highly charged ions too weakly, so without outer waters a reaction that neutralises charge is often too favourable by many powers of ten.", "structures": "The learned potential OrbMol-v2, with a cheap continuum and corrections from DFT, searched the number of bound waters, the donors, the protons' places, the shape and the conformation. The lowest forms were then relaxed in B3LYP-D4 by PySCF, in C-PCM water with SMD's radii, with def2-SVP on H to F, def2-TZVP on heavier atoms (less the main groups' f functions), and diffuse functions on N, chalcogens and halogens. They were ranked by their free energy in ωB97M-V, the main method, less 8 kJ/mol for each bound water, which is our estimate of its gain from outer waters. The lowest was given outer waters, as were any close second and any likely form with one or two more bound waters, which may last only among outer ones. The lowest of those was then taken, by that method and the potential's vibrations, or by DFT's own where those were in doubt. It's used in every method. The model with no outer waters uses the form from which that cluster was begun, which needn't be its own lowest. Except under its clusters, a species is described below as it is with no outer waters.", "outer_waters": "The learned potential searched about 250 arrangements of the outer waters on that form, and B3LYP-D4 relaxed the whole of the likeliest cluster in which the solute keeps its protons and ligands. Its vibrations are from one-sided differences of DFT's forces, less the potential's estimate of their anharmonic error. A solute X has the chemical potential of X(H₂O)₁₂, less that of (H₂O)₁₂ at a twelfth of the liquid's concentration. One minimum so stands for the liquid's many arrangements. Bound waters may come off as it relaxes, which leaves more than 12 outer ones, and those further ones are subtracted at water's own chemical potential. The solute's conformation isn't searched again among the waters, so it may keep an inner hydrogen bond that they would really open. A free ligand, or an ion with only water's ligands, usually has the mean of two or three independent searches. Any CCSD(T) value with outer waters is ωB97M-V's, plus what CCSD(T) changes in the reaction without them, in which each proton is for this counted as H₃O⁺ less H₂O. There is none if a species has another form among the waters.", "free_energies": "All methods share the terms for nuclear motion: a rigid rotor with B3LYP-D4's unscaled harmonic vibrations, from differences of its forces, with Grimme's free-rotor entropy for modes under about 100 cm⁻¹. Small imaginary wavenumbers, which waters' nearly free turns often give, count as real. The terms include the spin's multiplicity and the symmetry number, which for a complex and its clusters is that of its donors on the nearest ideal polyhedron, halved if it's chiral and its ligand isn't. A linear complex has the whole molecule's, if that is larger. Other forms, conformers and orbital degeneracy aren't counted. Solutes are at 1 mol/L, and water is the pure liquid.", "energies": "Final energies are single points by PySCF, in the def2-TZVPD basis with density fitting, in SMD's continuum of water at 25 °C, with SMD18's radii for Br and I and at least 2 Å for each metal. Elements past Kr have def2's scalar-relativistic core potentials, and there is no other relativity, no spin–orbit coupling and no counterpoise correction. The second continuum is C-PCM, with 1.2 times the van der Waals radii (1.32 Å for H, and at least 2.4 Å for metals) and no surface tensions. The values in a vacuum are on the same structures. There most ions with two or more negative charges don't bind their last electrons, which only the basis holds in. Open shells are unrestricted. Several fillings of the centre's open shell were tried where its levels lie close. ", "water": "With outer waters, a water molecule's chemical potential is the step from (H₂O)₁₂ to (H₂O)₁₃, by the means of about 16 searches of each. Without them, it's that of one molecule in the continuum, at 55.34 mol/L.", "electrons": "The electron is at the standard hydrogen electrode, with H₂ gas at 1 bar calculated in the same method.", "properties": "Charges, spins and Wiberg's bond orders are of ωB97M-V's orbitals in SMD, in intrinsic atomic orbitals that are built on the free atoms' Hartree–Fock orbitals. The frontier levels are that calculation's too, where the lowest empty one is often a diffuse state, and the dipole is about the centre of mass.", "tests": "Of 464 species that were searched again with twice the starts, 13 came out over 14 kJ/mol lower with outer waters, which is 2.5 powers of ten in a constant, and 13 as much higher. The largest fall was 25 kJ/mol. Of 925 searches of outer waters on ions that had several, 1 ended over 25 kJ/mol above their middle one, or the lower of two. Such a stray is left out, but wouldn't be noticed in a complex with a ligand, which nearly always has only one. In 189 reactions with no outer waters, ωB97M-V/def2-QZVPPD was 2.9 kJ/mol from the main method on average (4.2% of their free energies' mean size). In 189 reactions with no outer waters, ωB97M-V by Psi4 was 0.9 kJ/mol from the main method on average (1.3% of their free energies' mean size).", "runs": "The runs below include those on rival forms, whose warnings needn't apply to the forms that are used."}, "results": [{"model": "with 12 outer waters", "equation": "[Ni(OH)₃(H₂O)₃] + H⁺ + e⁻ ⇌ [Ni(OH)₂(H₂O)₄]", "known_error": "Against 76 potentials that were measured, or follow from measured constants, ωB97M-V's values with 12 outer waters were 0.20 V off on average (34% of their mean size), with a mean error of +0.12. The other methods' average misses were: PBE0-D3(BJ) 0.19, r²SCAN-D4 0.31, CCSD(T) 0.08 (on 12). Between like-charged cases that differ only in the ion or the ligand, the 104 changes were off by 35% of their measured mean size, and 96% of the 83 of 0.2 V or more had the right sign. Within one oxidation state, the 46 changes were off by 14% of their measured mean size, and 100% of the 35 of 0.2 V or more had the right sign. The check of ωB97M-V, whose marks were 0.3 V, 50% and 85%, was passed. For the 4 with this case's charges, the mean error was +0.08. For the 47 with only water's ligands, the mean error was +0.14, with a standard deviation of 0.27. Too few have this ion to give an error for those.", "scatter": "Independent searches of one solute's outer waters scatter by about 6 kJ/mol, which here is a standard deviation of about 0.05 in the value.", "standard potential against the hydrogen electrode, in V": {"ωB97M-V": 2.12, "PBE0-D3(BJ)": 2.06, "r²SCAN-D4": 1.34}, "agreement": "The 3 methods agree in sign, and span 0.78, or 37% of ωB97M-V's value. They share the structures and the model of the water, whose errors aren't in that spread."}, {"model": "with no outer waters", "equation": "[Ni(OH)₃(H₂O)₃] + H⁺ + e⁻ ⇌ [Ni(OH)₂(H₂O)₄]", "known_error": "Against 76 potentials that were measured, or follow from measured constants, ωB97M-V's values with no outer waters were 0.47 V off on average (83% of their mean size), with a mean error of +0.43. The other methods' average misses were: PBE0-D3(BJ) 0.36, r²SCAN-D4 0.27, LC-ωPBE-D3(BJ) 0.44, CCSD(T) 0.29 (on 12). Between like-charged cases that differ only in the ion or the ligand, the 104 changes were off by 29% of their measured mean size, and 99% of the 83 of 0.2 V or more had the right sign. Within one oxidation state, the 46 changes were off by 18% of their measured mean size, and 100% of the 35 of 0.2 V or more had the right sign. The check of ωB97M-V, whose marks were 0.3 V, 50% and 85%, was missed. For the 4 with this case's charges, the mean error was +0.25. For the 47 with only water's ligands, the mean error was +0.43, with a standard deviation of 0.37. Too few have this ion to give an error for those.", "standard potential against the hydrogen electrode, in V": {"ωB97M-V": 1.85, "PBE0-D3(BJ)": 1.73, "r²SCAN-D4": 1.04, "LC-ωPBE-D3(BJ)": 1.74}, "agreement": "The 4 methods agree in sign, and span 0.81, or 44% of ωB97M-V's value. They share the structures and the model of the water, whose errors aren't in that spread.", "in_another_continuum": {"ωB97M-V in C-PCM": 1.82}}], "change_per_unit_of_pH_V": -0.059, "free_energy's_parts_kJ_per_mol, with H₂ as the reductant": {"ωB97M-V energy in a vacuum": -192.2, "ωB97M-V SMD solvation": -8.2, "B3LYP-D4 nuclear motion, with spin and symmetry": 22.3, "total with no outer waters": -178.1, "ωB97M-V change to the model with outer waters": -26.2, "total with 12 outer waters": -204.3}, "species": [{"species": "[Ni(OH)₃(H₂O)₃]", "spin": "doublet", "spins_tried": ["doublet", "quartet"], "ωB97M-V_⟨S²⟩": 0.783, "coordination_number": 6, "shape": "octahedral", "opposite_each_other": ["H₂O and H₂O", "H₂O and OH", "OH and OH"], "bonds_to_the_centre": [{"donor": "OH", "B3LYP-D4_lengths_Å": [1.854, 1.862, 1.866], "ωB97M-V_bond_orders": [0.52, 0.43, 0.42]}, {"donor": "H₂O", "B3LYP-D4_lengths_Å": [2.013, 2.191, 2.194], "ωB97M-V_bond_orders": [0.2, 0.15, 0.15]}], "ωB97M-V_charges_e": {"Ni": 1.55, "H₂O, on average": 0.1, "OH, on average": -0.61}, "ωB97M-V_spin_on_the_centre": 1.02, "most_positive_proton": {"on": "O", "ωB97M-V_charge_e": 0.437, "B3LYP-D4_bond_length_Å": 0.973}, "ωB97M-V_levels_eV": {"highest filled": -10.054, "lowest empty": -1.207}, "ωB97M-V_dipole_D": 6.75, "ωB97M-V_SMD_solvation_energy_kJ_per_mol": -157.1, "B3LYP-D4_zero_point_energy_kJ_per_mol": 296.9, "symmetry_number": 2, "searched": {"relaxations by the learned potential": 792, "constitutions ranked by DFT": 40, "forms that DFT began to relax": 24}, "other_forms": [{"form": "[Ni(OH)₃(H₂O)₂]", "spin": "doublet", "shape": "square pyramidal", "donors": {"OH": 3, "H₂O": 2}, "free_energy_above_it_with_no_outer_waters_kJ_per_mol": {"ωB97M-V": 3.4, "PBE0-D3(BJ)": -2.0, "r²SCAN-D4": 5.3, "LC-ωPBE-D3(BJ)": -3.9}}, {"form": "[Ni(OH)₃(H₂O)₂]", "spin": "quartet", "shape": "trigonal bipyramidal", "donors": {"OH": 3, "H₂O": 2}, "free_energy_above_it_with_no_outer_waters_kJ_per_mol": {"ωB97M-V": 6.8, "PBE0-D3(BJ)": -11.4, "r²SCAN-D4": -1.1, "LC-ωPBE-D3(BJ)": 1.0}}], "B3LYP-D4_harmonic_wavenumbers_cm⁻¹": "39i 61 102 125 126 153 159 175 179 203 211 225 239 252 256 263 290 343 459 464 492 516 540 551 564 573 674 873 877 904 1556 1574 1580 3727 3746 3748 3774 3794 3797 3805 3821 3825", "B3LYP-D4_atoms_Å": "Ni 0.000 0.000 0.000; O 0.289 1.773 1.254; O 0.202 0.950 -1.579; O -1.835 0.313 -0.030; O 1.838 -0.283 0.151; O -0.307 -1.100 1.658; O -0.206 -1.891 -1.094; H 0.823 1.572 2.040; H -0.579 2.037 1.601; H 1.165 1.007 -1.689; H -2.008 0.862 -0.810; H 2.052 -1.051 -0.400; H 0.506 -1.130 2.190; H -0.987 -0.706 2.231; H -1.087 -2.261 -0.919; H -0.218 -1.665 -2.038", "its_clusters_with_outer_waters": [{"hydrogen_bonds_given_to_the_outer_waters": 7, "hydrogen_bonds_taken_from_them": 6, "ωB97M-V_charge_on_them_e": -0.07, "B3LYP-D4_bonds_to_the_centre_Å": {"OH": [1.862, 1.877, 1.882], "H₂O": [1.949, 2.183, 2.229]}, "ωB97M-V_chemical_potential_less_that_with_no_outer_waters_kJ_per_mol": -29.0}, {"hydrogen_bonds_given_to_the_outer_waters": 6, "hydrogen_bonds_taken_from_them": 6, "ωB97M-V_charge_on_them_e": -0.11, "B3LYP-D4_bonds_to_the_centre_Å": {"OH": [1.862, 1.878, 1.886], "H₂O": [1.975, 2.151, 2.209]}, "ωB97M-V_chemical_potential_less_that_with_no_outer_waters_kJ_per_mol": -30.7}, {"hydrogen_bonds_given_to_the_outer_waters": 7, "hydrogen_bonds_taken_from_them": 6, "ωB97M-V_charge_on_them_e": -0.06, "B3LYP-D4_bonds_to_the_centre_Å": {"OH": [1.865, 1.881, 1.884], "H₂O": [1.966, 2.163, 2.238]}, "ωB97M-V_chemical_potential_less_that_with_no_outer_waters_kJ_per_mol": -16.7}], "the_first_cluster's_B3LYP-D4_atoms_Å": "Ni 0.000 0.000 0.000; O -0.024 1.937 1.103; O 0.001 0.865 -1.649; O -1.881 0.001 -0.078; O 1.870 0.128 0.106; O -0.050 -0.854 1.752; O 0.146 -1.967 -0.937; H 0.696 1.855 1.765; H -0.861 1.936 1.617; H 0.921 1.130 -1.799; H -2.104 0.452 -0.907; H 2.277 -0.732 -0.094; H 0.611 -1.586 1.902; H -0.930 -1.131 2.128; H -0.432 -2.675 -0.528; H -0.162 -1.850 -1.867; O -0.690 -1.036 -3.373; H -0.042 -1.105 -4.089; H -0.420 -0.232 -2.843; O 2.683 -2.683 -0.342; H 3.155 -3.332 -0.884; H 1.779 -2.590 -0.732; O -0.303 -4.406 2.629; H 0.005 -5.317 2.746; H 0.517 -3.859 2.583; O 2.366 1.188 2.489; H 3.022 1.894 2.290; H 2.257 0.708 1.618; O -2.419 -1.350 2.938; H -2.633 -0.394 2.896; H -2.932 -1.730 2.191; O 1.804 -2.704 2.255; H 2.260 -2.789 1.387; H 2.391 -2.164 2.844; O 4.167 3.104 1.523; H 3.875 2.860 0.608; H 3.878 4.021 1.644; O 3.210 2.211 -0.885; H 2.716 1.401 -0.571; H 3.886 1.877 -1.494; O 3.196 -1.006 3.877; H 4.163 -1.063 3.832; H 2.965 -0.153 3.425; O -1.358 -3.898 0.122; H -2.188 -3.387 0.263; H -1.019 -4.110 1.024; O -3.391 -2.102 0.459; H -4.266 -2.032 0.051; H -2.862 -1.306 0.153; O -2.574 1.343 2.102; H -2.459 0.879 1.222; H -3.342 1.924 2.004"}, {"species": "[Ni(OH)₂(H₂O)₄]", "spin": "triplet", "spins_tried": ["triplet"], "ωB97M-V_⟨S²⟩": 2.003, "coordination_number": 6, "shape": "octahedral", "opposite_each_other": ["H₂O and H₂O", "H₂O and H₂O", "OH and OH"], "bonds_to_the_centre": [{"donor": "OH", "B3LYP-D4_lengths_Å": [1.985, 2.024], "ωB97M-V_bond_orders": [0.26, 0.23]}, {"donor": "H₂O", "B3LYP-D4_lengths_Å": [2.14, 2.156, 2.16, 2.231], "ωB97M-V_bond_orders": [0.14, 0.14, 0.14, 0.12]}], "ωB97M-V_charges_e": {"Ni": 1.38, "H₂O, on average": 0.05, "OH, on average": -0.79}, "ωB97M-V_spin_on_the_centre": 1.78, "most_positive_proton": {"on": "O", "ωB97M-V_charge_e": 0.428, "B3LYP-D4_bond_length_Å": 0.971}, "ωB97M-V_levels_eV": {"highest filled": -9.117, "lowest empty": 0.593}, "ωB97M-V_dipole_D": 2.62, "ωB97M-V_SMD_solvation_energy_kJ_per_mol": -165.3, "B3LYP-D4_zero_point_energy_kJ_per_mol": 319.6, "symmetry_number": 8, "searched": {"relaxations by the learned potential": 264, "constitutions ranked by DFT": 8, "forms that DFT began to relax": 8}, "other_forms": [{"form": "[Ni(OH)₂(H₂O)₃]", "spin": "triplet", "shape": "square pyramidal", "donors": {"OH": 2, "H₂O": 3}, "free_energy_above_it_with_no_outer_waters_kJ_per_mol": {"ωB97M-V": 0.1, "PBE0-D3(BJ)": -2.6, "r²SCAN-D4": 3.5, "LC-ωPBE-D3(BJ)": -5.7}}, {"form": "[Ni(OH)₂(H₂O)₂]", "spin": "triplet", "shape": "square planar", "donors": {"OH": 2, "H₂O": 2}, "free_energy_above_it_with_no_outer_waters_kJ_per_mol": {"ωB97M-V": 10.7, "PBE0-D3(BJ)": 2.3, "r²SCAN-D4": 11.1, "LC-ωPBE-D3(BJ)": -2.6}}], "B3LYP-D4_harmonic_wavenumbers_cm⁻¹": "59 87 93 99 114 116 119 137 142 150 160 171 182 211 237 276 277 281 403 427 438 443 446 459 494 524 532 549 632 662 793 1568 1572 1574 1574 3251 3749 3753 3755 3803 3816 3816 3827 3830 3831", "B3LYP-D4_atoms_Å": "Ni 0.000 0.000 0.000; O 1.257 1.045 1.405; O 1.650 0.124 -1.496; O -1.247 -1.100 -1.379; O -0.983 1.668 -0.436; O 1.142 -1.636 0.340; O -1.425 -0.427 1.539; H 1.310 1.989 1.184; H -0.419 2.245 -0.969; H 0.674 -2.446 0.099; H -1.846 0.385 1.863; H 1.803 -0.756 -1.055; H -0.746 -1.701 -1.954; H -1.679 -0.473 -1.982; H 2.175 0.729 1.389; H 1.347 -0.082 -2.395; H -1.008 -0.823 2.322", "its_clusters_with_outer_waters": [{"hydrogen_bonds_given_to_the_outer_waters": 8, "hydrogen_bonds_taken_from_them": 6, "ωB97M-V_charge_on_them_e": -0.17, "B3LYP-D4_bonds_to_the_centre_Å": {"OH": [2.045, 2.054], "H₂O": [2.097, 2.15, 2.175, 2.187]}, "ωB97M-V_chemical_potential_less_that_with_no_outer_waters_kJ_per_mol": -51.7}, {"hydrogen_bonds_given_to_the_outer_waters": 8, "hydrogen_bonds_taken_from_them": 6, "ωB97M-V_charge_on_them_e": -0.14, "B3LYP-D4_bonds_to_the_centre_Å": {"OH": [2.045, 2.06], "H₂O": [2.119, 2.125, 2.15, 2.168]}, "ωB97M-V_chemical_potential_less_that_with_no_outer_waters_kJ_per_mol": -50.0}, {"hydrogen_bonds_given_to_the_outer_waters": 8, "hydrogen_bonds_taken_from_them": 7, "ωB97M-V_charge_on_them_e": -0.18, "B3LYP-D4_bonds_to_the_centre_Å": {"OH": [2.041, 2.056], "H₂O": [2.113, 2.155, 2.157, 2.181]}, "ωB97M-V_chemical_potential_less_that_with_no_outer_waters_kJ_per_mol": -53.2}], "the_first_cluster's_B3LYP-D4_atoms_Å": "Ni 0.000 0.000 0.000; O 1.112 1.085 1.486; O 1.547 0.575 -1.434; O -1.072 -1.120 -1.526; O -1.109 1.648 -0.487; O 1.189 -1.626 0.407; O -1.403 -0.572 1.450; H 1.115 2.070 1.351; H -0.594 2.167 -1.120; H 0.888 -2.077 1.208; H -2.351 -0.363 1.242; H 2.386 0.331 -0.978; H -0.499 -1.180 -2.323; H -1.871 -0.599 -1.779; H 2.045 0.816 1.412; H 1.481 -0.031 -2.210; H -1.376 -1.546 1.615; O -3.141 0.637 -1.642; H -3.475 1.164 -2.381; H -2.356 1.159 -1.227; O 1.410 3.317 -1.661; H 2.160 3.703 -2.137; H 1.559 2.342 -1.676; O -1.180 -3.804 -0.898; H -1.319 -2.855 -1.131; H -0.224 -3.921 -1.099; O -1.752 3.481 1.192; H -2.130 4.197 0.660; H -1.530 2.734 0.520; O -3.997 0.050 0.919; H -3.886 0.312 -0.022; H -4.055 0.896 1.424; O 3.400 -0.319 0.389; H 2.627 -0.976 0.476; H 4.209 -0.843 0.302; O -2.743 -5.513 -2.400; H -2.177 -4.883 -1.892; H -2.642 -5.242 -3.324; O 1.497 -3.355 -1.453; H 1.419 -2.681 -0.675; H 2.320 -3.846 -1.315; O 1.050 3.773 1.062; H 0.074 3.836 1.164; H 1.195 3.722 0.089; O -1.218 -3.288 1.806; H -1.986 -3.709 2.221; H -1.237 -3.580 0.861; O -3.913 2.353 2.443; H -3.142 2.816 2.024; H -4.655 2.970 2.354; O 1.041 -1.406 -3.247; H 1.187 -1.582 -4.188; H 1.325 -2.216 -2.747"}], "run_times": ["a search by a learned potential (OrbMol-v2, with a cheap continuum), with single points by B3LYP-D4 in C-PCM water in PySCF, 6 runs (3 to 17 atoms): 18 to 280 s each on 8 vCPUs (AMD EPYC, Intel Xeon).", "relaxation of the likeliest forms by B3LYP-D4 in C-PCM water, in PySCF, 6 runs (11 to 17 atoms): 87 to 794 s each on 8 vCPUs (AMD EPYC, Intel Xeon).", "a search by a learned potential (OrbMol-v2, with a cheap continuum), with single points and forces by B3LYP-D4 in C-PCM water in PySCF, 3 runs (16 to 17 atoms): 196 to 273 s each on 8 vCPUs (AMD EPYC, Intel Xeon).", "relaxation of the likeliest forms by B3LYP-D4 in C-PCM water, in PySCF (3 atoms): 17 s on 4 vCPUs (AMD EPYC).", "vibrations by B3LYP-D4 in C-PCM water, in PySCF, 3 runs (2 to 11 atoms): 5 to 315 s each on 4 vCPUs (AMD EPYC).", "def2-TZVPD single points in PySCF, in four functionals in SMD water, and in ωB97M-V also in C-PCM and a vacuum, 16 runs (2 to 17 atoms): 5 to 564 s each on 4 vCPUs (AMD EPYC, Intel Xeon).", "vibrations by B3LYP-D4 in C-PCM water, in PySCF, 5 runs (13 to 17 atoms): 181 to 292 s each on 16 vCPUs (AMD EPYC).", "a search of outer waters by a learned potential (OrbMol-v2, with a cheap continuum), 6 runs (52 to 53 atoms): 821 to 1,325 s each on 32 vCPUs (AMD EPYC).", "relaxation with outer waters by B3LYP-D4 in C-PCM water, in PySCF, 6 runs (52 to 53 atoms): 909 to 1,501 s each on 16 vCPUs (AMD EPYC, Intel Xeon).", "vibrations with outer waters by B3LYP-D4 in C-PCM water, in PySCF, 18 runs (52 to 53 atoms): 1,370 to 2,482 s each on 32 vCPUs (AMD EPYC, Intel Xeon).", "def2-TZVPD single points in PySCF, in three functionals in SMD water, 6 runs (52 to 53 atoms): 1,225 to 1,661 s each on 16 vCPUs (AMD EPYC, Intel Xeon).", "relaxation by B3LYP-D4 in C-PCM water, in PySCF (2 atoms): 17 s on 4 vCPUs (AMD EPYC)."]}